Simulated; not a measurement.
{"formula": "AgSiF5", "space_group": "C2/c", "property": "lattice thermal conductivity", "of": {"temperature_K": 300}, "method": {"name": "the phonons' Boltzmann equation with three-phonon, four-phonon and isotope scattering, and wave-like tunnelling between branches, on forces from r²SCAN", "program": "The DFT code, phono3py 4.13 and FourPhonon 1.3, with our own scripts for the force constants", "known_error": "In our test of r²SCAN near 300 K on 7 crystals with such strongly damped phonons, it was typically a factor of 1.4 from the measured value, and mostly too low."}, "notes": ["The crystal is taken as perfectly ordered, and any mixing of its elements on one kind of site, as in a solid solution, would usually lower the conductivity, and greatly if their masses differ widely.", "The conductivity is a mean over directions, for the perfect lattice as it is at 0 K, whether or not that survives to this temperature.", "The force constants were fitted to the forces in 100 randomly displaced supercells, with Born charges found by perturbation theory with r²SCAN.", "The strongest bonds set the cubic forces' share, which says little of a loosely held atom.", "The carriers' medians are weighted by the heat that each mode carries, and that of the free path needn't be the product of the other two. These medians follow whichever modes still carry the heat, so more scattering can raise them.", "The carriers' speed along a direction is only its part that way, and the figures that name no direction are of the mean.", "Branches are counted from the lowest at each wavevector.", "The phonons' mesh has 630 wavevectors, and a listed mode's share of the heat is that of all its equivalent wavevectors together. The modes nearest Γ also stand for the longer waves that the mesh misses, so their shares, and those of the lowest frequencies, depend on the mesh. The four-phonon rates are sampled at random, so the lifetime and share of a mode that is scattered mostly that way can be far off.", "Tunnelling between branches is in the conductivity, and is left out of the shares of the heat and of the medians.", "An element's sites are numbered in the order in which the structure lists them.", "Wavevectors q are in the reciprocal axes of the conventional cell. After ≡ comes the shortest equivalent one.", "The remaining notes are on the crystal's structure and ground state.", "r²SCAN puts Cu's and Ag's filled d levels too high, so such a compound's gap is typically 1 to 2 eV too narrow, and can close."], "caution": "Some of these results are doubtful; see the notes after them.", "structure": {"cell": {"a": 8.318, "b": 9.614, "c": 6.024, "beta": 126.26}, "sites": [["Ag", "4e", 0, 0.1259, 0.25], ["Si", "4c", 0.25, 0.25, 0], ["F", "4e", 0, 0.6926, 0.25], ["F", "8f", 0.1702, 0.095, 0.0164], ["F", "8f", 0.236, 0.3051, 0.2495]], "relaxed_in": "r²SCAN", "starting_structure": "a calculated one from the Alexandria database"}, "values": {"conductivity_W_per_m_K": 1.8, "conductivity_by_axis_W_per_m_K": {"a": 2.3, "b": 0.56, "c": 1.1}, "principal_conductivities_W_per_m_K": [0.56, 0.99, 3.7], "isotopically_pure_conductivity_W_per_m_K": 1.8, "conductivity_in_100_nm_grains_W_per_m_K": 1.7, "conductivity_by_axis_within_one_100_nm_grain_W_per_m_K": {"a": 2.2, "b": 0.53, "c": 1.0}, "frequency_below_which_heat_is_carried_in_100_nm_grains_cm-1": {"50%": 258, "90%": 542}, "percent_of_heat_by_the_lowest_three_branches_in_100_nm_grains": 28, "lattice_thermal_diffusivity_mm2_per_s": 0.77, "isochoric_heat_capacity_MJ_per_m3_K": 2.29, "heat_carriers": {"median_free_path_nm": 2.0, "median_speed_km_per_s": 2.4, "median_lifetime_ps": 0.59, "percent_of_heat_capacity_that_carries_half_the_heat": 5.7}, "heat_carriers_along_the_best_direction": {"median_speed_km_per_s": 2.5, "median_lifetime_ps": 0.48, "percent_of_heat_capacity_that_carries_half_the_heat": 5.3}, "heat_carriers_along_the_worst_direction": {"median_speed_km_per_s": 1.5, "median_lifetime_ps": 2.3, "percent_of_heat_capacity_that_carries_half_the_heat": 0.41}, "frequency_below_which_heat_is_carried_cm-1": {"50%": 246, "90%": 542}, "percent_of_heat_by_frequency_cm-1": {"0 to 100": 37, "100 to 200": 8, "200 to 300": 8, "300 to 400": 22, "400 to 500": 13, "500 to 600": 8, "over 600": 5}, "percent_of_heat_by_branch": {"1": 12, "2": 11, "3": 8, "4": 2, "5": 1, "6": 1, "7 to 42": 65}, "modes_that_carry_the_most_heat": [{"branch": 1, "at": "q = (1/7, 0, −1/9)", "equivalent_wavevectors": 2, "frequency_cm-1": 5, "speed_km_per_s": 2.3, "lifetime_ps": 27, "percent_of_heat": 1.3}, {"branch": 2, "at": "q = (0, 0, 1/9)", "equivalent_wavevectors": 2, "frequency_cm-1": 19, "speed_km_per_s": 2.7, "lifetime_ps": 17, "percent_of_heat": 1.2}, {"branch": 3, "at": "q = (0, 1/5, 0)", "equivalent_wavevectors": 2, "frequency_cm-1": 22, "speed_km_per_s": 3.0, "lifetime_ps": 10, "percent_of_heat": 1.0}, {"branch": 3, "at": "q = (1/7, 0, −1/9)", "equivalent_wavevectors": 2, "frequency_cm-1": 29, "speed_km_per_s": 4.2, "lifetime_ps": 5.4, "percent_of_heat": 0.9}, {"branch": 3, "at": "q = (1/7, 1/5, −1/9)", "equivalent_wavevectors": 4, "frequency_cm-1": 33, "speed_km_per_s": 3.7, "lifetime_ps": 3.8, "percent_of_heat": 0.9}, {"branch": 23, "at": "q = (0, 1/5, 1/9)", "equivalent_wavevectors": 4, "frequency_cm-1": 359, "speed_km_per_s": 17, "lifetime_ps": 0.3, "percent_of_heat": 0.8}, {"branch": 3, "at": "q = (0, 1/5, 1/9)", "equivalent_wavevectors": 4, "frequency_cm-1": 42, "speed_km_per_s": 4.2, "lifetime_ps": 2.6, "percent_of_heat": 0.7}, {"branch": 3, "at": "q = (1/7, 0, 0)", "equivalent_wavevectors": 2, "frequency_cm-1": 38, "speed_km_per_s": 4.4, "lifetime_ps": 3.7, "percent_of_heat": 0.7}], "heat_capacity_weighted_anharmonic_linewidth_percent_of_frequency": 7.7, "that_linewidth_without_four_phonon_scattering_percent": 4.8, "cubic_forces_at_classical_thermal_displacements_percent_of_harmonic": 15, "four_phonon_percent_of_heat_carrying_phonons_scattering": 21, "tunnelling_percent_of_conductivity": 25}, "ground_state": {"method": "r²SCAN", "program": "dft", "energy_above_hull_meV_per_atom": 20, "magnetic_order": "none"}, "notes_on_the_results": {"notes": ["The direction of the lowest principal value lies along b.", "The conductivity would be 24% higher without four-phonon scattering, and 3% lower in the relaxation-time approximation.", "Our own correction for the longest sound waves, which phono3py's mesh samples poorly, gives 4% of the conductivity.", "The grains' walls are taken to scatter every phonon. The conductivity in grains includes 0.43 W/(m K) of tunnelling, which was calculated again with the walls' scattering added to the modes' widths. The values by axis within one grain include tunnelling.", "Tunnelling isn't calculated again for the mean values without four-phonon scattering and with one isotope of each element, but is held at 0.43 W/(m K).", "By the fitted force constants, the lowest optical mode at Γ is 50 cm⁻¹, with 63% of its kinetic energy on F (32% on F3 and 26% on F1) and 37% on Ag; and the lowest mode of the waves that double the cell, at the zone-boundary point q = (1, 0, 0) ≡ (0, 1, 0), is 13 cm⁻¹, moving the atoms mostly along a, with 47% of its kinetic energy on Ag, 41% on F (17% on F3 and 16% on F2) and 12% on Si. Under 40 cm⁻¹ the fit can be off by tens of cm⁻¹, and can hide a weak instability. A mode can be low because its atoms are heavy, so these shares needn't show which atom is held most loosely.", "At 300 K its phonons are strongly damped. Heat then also shifts their frequencies, which is left out, and can change the value by a third or more.", "In its harmonic spectrum, by frozen waves, a mode at Γ or on the zone's boundary is too soft, beside the calculation's noise, to be sure of its frequency or that it's real."]}, "run_times": {"this_property": ["Drawing of randomly displaced supercells: 2 s on 4 vCPUs (AMD EPYC).", "r²SCAN single point, 66 runs: from 6 s (56 atoms, 2×2×2 k-mesh) to 14 s (70 atoms, 2×2×2 k-mesh) on 16 vCPUs (AMD EPYC), summing to 9.4 min.", "r²SCAN single point, 38 runs: from 9 s (56 atoms, 2 k-points) to 22 s (42 atoms, 2×2×2 k-mesh) on 4 vCPUs, summing to 9.0 min.", "r²SCAN DFPT permittivity and Born charges with their ground state (14 atoms, 48 k-points, further k-points of its own for the field's response): 18 s on 16 vCPUs (AMD EPYC).", "phono3py and FourPhonon, phonon Boltzmann transport with three-phonon scattering and randomly sampled four-phonon processes, after a fit of force constants to given forces (14 atoms, 630 three-phonon q-points): 8.4 min on 16 vCPUs (AMD EPYC).", "Together these used 5.4 vCPU-hours."]}}